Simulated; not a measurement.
{"formula": "Na(C2H5O2N)(NO3)", "space_group": "Cc", "property": "electronic permittivity and Born charges", "method": {"name": "HSE06 perturbation theory, with the ions held, on the structure from r²SCAN", "program": "dft", "known_error": "In our tests of HSE06 on 19 crystals without moments, the electronic permittivity was typically 2% from the measured one, and at worst 35% too low, but no tested crystal was molecular or hydrogen-bonded."}, "notes": ["The indices and the reflectance, at normal incidence, hold well below the gap and above the vibrations, and the polarisability is by Clausius and Mossotti's relation. A single permittivity is a mean over directions, and the single index and the reflectance follow from the mean electronic permittivity. The principal indices are listed lowest first, and the birefringence is their spread.", "Tensors have x along a and y in the plane of a and b, and a Born tensor is that of the atom at its site's listed position, with a row for each direction of the field. An element's sites are numbered in the structure's order.", "The structure's stability wasn't tested in HSE06.", "The remaining notes are on the crystal's structure and ground state.", "The gap in r²SCAN is typically 20 to 30% too narrow, by our tests."], "structure": {"cell": {"a": 14.257, "b": 5.23, "c": 9.041, "beta": 119.05}, "sites": [["Na", "4a", 0, 0.2454, 0], ["C", "4a", 0.2216, 0.3073, 0.7894], ["C", "4a", 0.2416, 0.4084, 0.2853], ["O", "4a", 0.0083, 0.0333, 0.277], ["O", "4a", 0.1835, 0.2959, 0.1479], ["O", "4a", 0.3158, 0.3088, 0.4169], ["O", "4a", 0.4831, 0.2378, 0.9551], ["O", "4a", 0.4901, 0.0542, 0.7456], ["N", "4a", 0.2855, 0.1978, 0.9607], ["N", "4a", 0.4938, 0.2529, 0.8253], ["H", "4a", 0.1369, 0.271, 0.7438], ["H", "4a", 0.2436, 0.2099, 0.7039], ["H", "4a", 0.2473, 0.2233, 0.0324], ["H", "4a", 0.2989, 0.0034, 0.9513], ["H", "4a", 0.3584, 0.2875, 1.0208]], "relaxed_in": "r²SCAN", "starting_structure": "a measured one from the Crystallography Open Database"}, "values": {"electronic_permittivity": 2.22, "refractive_index": 1.49, "principal_refractive_indices": [1.406, 1.527, 1.538], "birefringence": 0.132, "reflectance_below_the_gap": 0.039, "electronic_polarisability_Å3_per_formula_unit": 10.2, "electronic_permittivity_tensor": [[2.01, 0, -0.11], [0, 2.36, 0], [-0.11, 0, 2.3]], "born_charges_e": [{"site": "Na", "mean": 1.12, "tensor": [[1.13, 0.04, 0.01], [0.06, 1.1, 0.04], [0.14, 0.04, 1.14]]}, {"site": "C1", "mean": 0.14, "tensor": [[0.12, -0.1, -0.04], [-0.14, -0.19, -0.41], [-0.02, -0.18, 0.49]]}, {"site": "C2", "mean": 1.58, "tensor": [[0.51, -0.27, 0.54], [-0.3, 1.7, 0.03], [0.75, 0.22, 2.52]]}, {"site": "O1", "mean": -1.03, "tensor": [[-0.67, 0.37, 0.26], [0.36, -1.66, -0.28], [0.24, -0.31, -0.77]]}, {"site": "O2", "mean": -1.38, "tensor": [[-0.92, -0.01, -0.07], [0.07, -1.18, -0.36], [0.01, -0.73, -2.04]]}, {"site": "O3", "mean": -1.36, "tensor": [[-0.8, 0.18, -0.3], [0.09, -1.58, 0.38], [-0.5, 0.6, -1.69]]}, {"site": "O4", "mean": -1.07, "tensor": [[-1.05, -0.06, 0.73], [-0.06, -0.73, 0.07], [0.69, 0.07, -1.44]]}, {"site": "O5", "mean": -1.02, "tensor": [[-0.62, 0.24, 0.31], [0.19, -1.5, -0.5], [0.26, -0.51, -0.96]]}, {"site": "N1", "mean": -0.69, "tensor": [[-0.5, 0.06, 0.15], [0.18, -0.92, 0.02], [0.31, -0.04, -0.66]]}, {"site": "N2", "mean": 1.91, "tensor": [[1.07, 0.2, -1.28], [0.22, 2.68, 0.14], [-1.25, 0.14, 1.97]]}, {"site": "H1", "mean": 0.15, "tensor": [[0.15, 0, 0.03], [-0.01, 0.14, 0.1], [-0.01, 0.04, 0.15]]}, {"site": "H2", "mean": 0.06, "tensor": [[0.05, 0.03, 0.06], [0.07, 0.11, 0.07], [0.07, 0, 0.01]]}, {"site": "H3", "mean": 0.55, "tensor": [[0.72, -0.1, -0.39], [-0.14, 0.27, 0.13], [-0.66, 0.15, 0.66]]}, {"site": "H4", "mean": 0.62, "tensor": [[0.28, -0.12, 0], [-0.27, 1.31, 0.19], [-0.03, 0.28, 0.26]]}, {"site": "H5", "mean": 0.43, "tensor": [[0.5, 0.01, 0], [0.05, 0.45, 0.04], [0, -0.02, 0.35]]}]}, "ground_state": {"method": "r²SCAN", "program": "dft", "energy_above_hull_meV_per_atom": 343, "magnetic_order": "none"}, "run_times": {"this_property": ["HSE06 single point (30 atoms, 12 k-points): 14 s on 16 vCPUs (AMD EPYC).", "HSE06 DFPT permittivity and Born charges with their ground state (30 atoms, 12 k-points, further k-points of its own for the field's response): 67 s on 16 vCPUs (AMD EPYC).", "Together these used 22 vCPU-minutes."]}}